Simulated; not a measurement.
{"formula": "RbHgAuSe2", "space_group": "P2/c", "property": "Bader charges", "method": {"name": "r²SCAN+rVV10, with Bader's analysis of the density", "program": "our DFT code", "known_error": "In our tests on over 100 crystals, our DFT code's and VASP's mean charges of an element differed by 0.01 e in the median, and by about 0.3 e at most, in perchlorates, where our DFT code's match a calculation with all the electrons."}, "notes": ["A Bader charge is not an oxidation state: in a salt it's usually smaller, and in an alloy it also counts how the atoms share the space.", "Our own script averages the atoms' charges, and gives any maximum of the density on a bond between two like atoms of a non-metal or metalloid to those atoms.", "The values leave out spin–orbit coupling.", "The remaining notes are on the crystal's structure and ground state.", "The gap in r²SCAN+rVV10 is typically 20 to 30% too narrow, by our tests."], "structure": {"cell": {"a": 7.13, "b": 6.034, "c": 7.304, "beta": 107.99}, "sites": [["Rb", "2e", 0, 0.2885, 0.25], ["Hg", "2f", 0.5, 0.0153, 0.25], ["Au", "2b", 0.5, 0.5, 0], ["Se", "4g", 0.2612, 0.2028, 0.9265]], "relaxed_in": "r²SCAN+rVV10", "starting_structure": "a calculated one from the Alexandria database"}, "values": {"mean_charges_e": {"Rb": 0.82, "Hg": 0.41, "Au": -0.1, "Se": -0.56}, "mean_basin_volumes_Å3": {"Rb": 29.0, "Hg": 24.3, "Au": 29.9, "Se": 33.1}}, "ground_state": {"method": "r²SCAN+rVV10", "program": "our DFT code", "energy_above_hull_meV_per_atom": 25, "magnetic_order": "none"}, "run_times": {"this_property": ["Our DFT code, r²SCAN+rVV10 single point with Bader charges (10 atoms, 120 k-points): 49 s on 4 vCPUs (Intel Xeon)."]}}